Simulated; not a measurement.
{"property": "binding energies and charge levels of a defect pair", "host": "bulk 2H-WSe₂", "formula": "WSe2", "space_group": "P6_3/mmc", "defect": "P on a site of Se next to an interstitial H", "symbol": "P_Se–H_i", "method": "The defects' values and the gaps are calculated by DFT, and not measured. The main ones are the hybrid HSE06's, with r²SCAN's beside them where those were obtained. The program is the DFT code, a plane-wave PAW code, at 420 eV, with one mean-value k-point in each supercell. In every functional the cell is held at the measured lattice, and the host's sites and the distances between them are r²SCAN's. At each charge r²SCAN relaxed many starts in the small cell (sites, bonds made or broken, spins and random moves), and the best of those in the main cell. HSE06 then relaxed the best few at the charges that might be stable, with further starts where a carrier might settle on one atom. Charged cells have Kumagai and Oba's correction (Phys. Rev. B 89, 195205), by our own code, with the static permittivity. Band edges are the perfect crystal's in the same functional, a hybrid's from a coarse mesh plus r²SCAN's change to a fine one, and they aren't shifted to the measured gap. As a check of the size, r²SCAN's lowest structures were relaxed again in the large cell. There is no spin–orbit coupling, dispersion term or vibrational energy. Each run's spin is collinear and fixed. Open shells with no net spin were tried only on dangling bonds in a covalent crystal, or where some moments had turned over by themselves. Holes on separate anions were mostly tried only with parallel spins, so their net spin is undecided.", "known_error": "Against 60 measured levels of pairs, most of them in Si and none a deep one in an oxide, this method's HSE06 missed by 0.09 eV on average and by at most 0.42, so close levels or spins may be in the wrong order, and 14 of the 60 came out metastable or at or beyond a band's edge. Against 18 measured binding energies HSE06 missed by 0.21 eV on average and by at most 0.74, nearly always binding too strongly. Other functionals' values weren't checked against measurements. Levels in wide-gap oxides and nitrides are probably less sure, since they move with the share of exact exchange. The large cell moved about 95% of r²SCAN's levels and bindings by 0.09 eV or less, though it tends to move a layered host's further. Searching 61 defects again, with three times the random moves, found a lower state in HSE06 for 5 of them, by 0.2 to 0.5 eV, and at 7 of 183 stable charges.", "definitions": "The two parts are nearest neighbours of their kinds of site, and an interstitial lies beside its partner or on an atom beside it. A binding energy is the separate parts' energy less the pair's, so it's positive where they attract. At a fixed charge the parts share it in the cheapest way that their counted states allow, which may leave a hole (h⁺) or an electron (e⁻) to the crystal. At a given Fermi level each has its own stable charge, and electrons come and go at that level. A neutral defect is the lowest of its neutral state and its charged ones with their carriers given to the crystal, at the band's edge or self-trapped. Each charge has the lowest sites, shape and spin that were found for it, so a level may join states on unlike sites. Levels are thermodynamic. Stable charges, structures and unlabelled values are HSE06's. A level at or just beyond an edge is of a localised state, and may lie inside the real gap, above all where HSE06's is too narrow. Another functional's values are for the same charges, from its own valence band, and may lie outside its own gap. They're left out where no such state was obtained in it, or its lowest isn't counted. A state isn't counted if a carrier has over 30% of its weight spread on the far half of the atoms, so shallow, hydrogen-like levels are missing, and such a donor or acceptor shows as charged across the gap. Nor is one in which the host breaks down at an extreme charge, by joining its anions with more holes than the parts bring or by further atoms leaving their sites, though most that have a milder charge's shape do count, as do most pairs with v_O at +2. Such states weren't searched in full. A state's energy is its cell's less the perfect cell's, with its electrons exchanged at the valence band's top and no reservoir for its atoms. Its nearest atoms are in Å from its middle. An atom's moment is the spin in its share of the cell, which can be a neighbour's dangling bond's. A small v is a vacancy.", "notes_with_values_in_HSE06_unless_they_name_another_method": [], "band_gap_eV": {"HSE06": 1.45, "r2SCAN": 1.1}, "binding_energies": {"at_fixed_charge": [{"reaction": "P_Se(-1) + H_i(+1) → P_Se–H_i(0)", "binding_eV": {"HSE06": 1.46, "r2SCAN": 1.37, "r2SCAN_in_the_large_cell": 1.34}}], "by_fermi_level_in_HSE06": [{"fermi_level": "the valence band's top", "reaction": "P_Se(0) + H_i(+1) + e⁻ → P_Se–H_i(0)", "binding_eV": {"HSE06": 1.32}}, {"fermi_level": "mid-gap", "reaction": "P_Se(-1) + H_i(+1) → P_Se–H_i(0)", "binding_eV": {"HSE06": 1.46}}, {"fermi_level": "the conduction band's bottom", "reaction": "P_Se(-1) + H_i(0) → P_Se–H_i(0) + e⁻", "binding_eV": {"HSE06": 1.19}}], "between_neutral_defects_in_HSE06": {"binding_eV": {"HSE06": 2.5}, "with_their_carriers_in_the_crystal": []}}, "stable_charges_in_HSE06": [0], "charge_transition_levels": [], "parts_alone": {"P_Se": {"stable_charges_in_HSE06": [0, -1], "charge_transition_levels": [{"transition": "(0/-1)", "above_valence_band_eV": {"HSE06": 0.15, "r2SCAN": 0.07, "r2SCAN_in_the_large_cell": 0.07}, "below_conduction_band_in_HSE06_eV": 1.3}]}, "H_i": {"stable_charges_in_HSE06": [1, 0], "charge_transition_levels": [{"transition": "(+1/0)", "above_valence_band_eV": {"HSE06": 1.18, "r2SCAN": 0.99, "r2SCAN_in_the_large_cell": 1.02}, "below_conduction_band_in_HSE06_eV": 0.27}]}}, "states": [{"method": "HSE06", "charge": 0, "stable_for_fermi_levels_eV": [0.0, 1.45], "net_spin_μB": 0, "structure": "One P lies 0.31 Å from a 3-fold site of Se, with 1 H at 1.41 Å, 3 W at 2.38 Å and 1 Se at 3.03 Å. One H lies between the sites, with 1 P at 1.41 Å and 3 Se at 2.80 Å. Those two atoms are 1.41 Å apart.", "energy_eV": {"HSE06": 4698.834}, "of_which_Kumagai_Oba_correction_eV": 0, "nearest_atoms": ["P 0.00 0.00 -0.70", "H 0.00 0.00 0.70", "W 0.00 -1.93 -2.09", "W -1.67 0.96 -2.09", "W 1.67 0.97 -2.09", "Se -1.64 0.95 2.77", "Se 1.65 0.95 2.77", "Se 0.00 -1.90 2.77", "Se 0.00 0.00 -3.73", "Se -3.27 0.00 -0.41", "Se 3.27 0.00 -0.41", "Se -1.63 2.83 -0.41", "Se 1.64 -2.83 -0.41", "Se -1.64 -2.83 -0.41", "Se 1.63 2.83 -0.41"]}, {"method": "HSE06", "charge": -2, "stable_for_fermi_levels_eV": null, "net_spin_μB": 0, "structure": "One H lies between the sites, with 2 W at 1.81 to 1.82 Å. One P lies on a 3-fold site of Se, with 1 H at 2.41 Å and 3 W at 2.42 to 2.46 Å. Those two atoms are 2.41 Å apart.", "energy_eV": {"HSE06": 4703.191}, "of_which_Kumagai_Oba_correction_eV": 0.541}], "search": {"charges_tried": [-2, -1, 0, 1, 2], "r2SCAN_relaxations_in_the_small_cell": 259, "r2SCAN_relaxations_in_the_main_cell": 21, "HSE06_relaxations": 3}, "host_crystal": {"lattice": "measured (Schutte et al., Journal of Solid State Chemistry, 1987, doi:10.1016/0022-4596(87)90057-0), with the atoms relaxed in r²SCAN", "primitive_cell_Å": ["3.2820 0.0000 0.0000", "-1.6410 2.8423 0.0000", "0.0000 0.0000 12.9600"], "atoms_Å": ["W 0.0000 1.8949 3.2400", "W 1.6410 0.9474 9.7200", "Se 0.0000 1.8949 8.0526", "Se 1.6410 0.9474 4.9074", "Se 1.6410 0.9474 1.5726", "Se 0.0000 1.8949 11.3874"], "static_permittivity_in_r2SCAN_xx_yy_zz": [14.7, 14.7, 6.8], "supercells": {"small": {"atoms": 72, "nearest_image_Å": 11.4}, "main": {"atoms": 120, "nearest_image_Å": 13.1, "matrix": [[0, -4, 0], [1, 0, 1], [-5, -3, 0]], "k_point": [0.23, 0.27, 0.25]}, "large": {"atoms": 240, "nearest_image_Å": 18.3}}}, "run_times": ["search of many r²SCAN relaxations, four at a time, in the small cell, 9 runs (72 to 73 atoms): 1,794 to 3,464 s each on 16 vCPUs (AMD EPYC).", "r²SCAN relaxation, in the main cell, 22 runs: 88 to 410 s each on 8 vCPUs (AMD EPYC).", "HSE06 band edges, in the primitive cell (6 atoms): 15 s on 32 vCPUs (AMD EPYC).", "r²SCAN band edges, in the primitive cell, 2 runs (6 atoms): 6 to 10 s each on 32 vCPUs (AMD EPYC).", "HSE06 relaxation, in the main cell, 4 runs: 8 to 11 s each on one H100.", "r²SCAN relaxation, in the large cell, 2 runs: 6 to 8 s each on one H100."]}